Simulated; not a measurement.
{"formula": "C10H10Br2O6", "space_group": "Cc", "property": "refractive index and optical absorption", "method": {"name": "r²SCAN+rVV10 by independent particles, moved to HSE06's gap, without excitons, local fields, phonons or spin–orbit coupling", "program": "dft", "known_error": "In our tests on three crystals of molecules or rare-gas atoms the refractive index was 6 to 9% too high, partly because their relaxed cells are denser than the measured ones."}, "notes": ["Local fields, which are strong in a molecule or a molecular ion, would lower the index most along its bonds, and can halve the birefringence, though they hardly changed a carbonate's.", "The onsets rest on HSE06's gap, which is too narrow in such crystals, and leave out excitons, which lower a real edge and so take back much of that error, or reverse it. In our two tests, that gap lay 0.3 and 0.4 eV above the measured edge of absorption.", "Coordinates of k are in the reciprocal axes of the conventional cell.", "The remaining notes are on the crystal's structure and ground state.", "In a crystal of molecules, the gap in r²SCAN+rVV10 was typically 35 to 45% narrower than by G₀W₀ in our tests."], "caution": "Some of these results are doubtful; see the notes after them.", "values": {"refractive_index_at_long_wavelengths": 1.72, "electronic_permittivity": 2.97, "refractive_index_at_589_nm": 1.77, "refractive_index_at_589_nm_by_polarisation": {"at 4° from c": 1.67, "nearly perpendicular to the bc plane": 1.74, "along b": 1.89}, "birefringence_at_long_wavelengths": 0.176, "birefringence_at_589_nm": 0.226, "abbe_number": 18, "onset_of_direct_absorption_at_1_per_μm_eV": 3.71, "onset_above_band_gap_eV": 0.01, "onset_of_direct_absorption_at_10_per_μm_eV": 3.71, "direct_absorption_at_589_nm_per_μm": 0, "efficiency_of_an_ideal_solar_cell_0.5_μm_thick_by_direct_absorption_percent": 0.5}, "structure": {"cell": {"a": 16.259, "b": 6.192, "c": 13.27, "beta": 115.12}, "sites": [["C", "4a", 0, 0.0171, 0], ["C", "4a", 0.0267, 0.123, 0.4248], ["C", "4a", 0.0811, 0.1376, 0.0858], ["C", "4a", 0.1024, 0.2824, 0.4927], ["C", "4a", 0.1417, 0.3768, 0.417], ["C", "4a", 0.1674, 0.0172, 0.1328], ["C", "4a", 0.1682, 0.3121, 0.8356], ["C", "4a", 0.1759, 0.1753, 0.5902], ["C", "4a", 0.3583, 0.1173, 0.0632], ["C", "4a", 0.4576, 0.3928, 0.0662], ["H", "4a", 0.0498, 0.0184, 0.3758], ["H", "4a", 0.0742, 0.4153, 0.5227], ["H", "4a", 0.1307, 0.372, 0.7512], ["H", "4a", 0.1587, 0.1395, 0.8402], ["H", "4a", 0.2095, 0.2183, 0.2515], ["H", "4a", 0.2399, 0.3523, 0.8654], ["H", "4a", 0.3086, 0.0153, 0.0002], ["H", "4a", 0.3271, 0.2205, 0.1037], ["H", "4a", 0.4116, 0.0195, 0.125], ["H", "4a", 0.4676, 0.2873, 0.8675], ["O", "4a", 0.0765, 0.3152, 0.1221], ["O", "4a", 0.132, 0.4108, 0.9072], ["O", "4a", 0.1776, 0.2667, 0.3714], ["O", "4a", 0.235, 0.1059, 0.221], ["O", "4a", 0.3975, 0.2481, 0.0041], ["O", "4a", 0.4788, 0.424, 0.1641], ["Br", "4a", 0.2849, 0.3329, 0.661], ["Br", "4a", 0.4084, 0.2756, 0.4057]], "relaxed_in": "r²SCAN+rVV10", "starting_structure": "a measured one from the Crystallography Open Database"}, "ground_state": {"method": "r²SCAN+rVV10", "program": "dft", "energy_above_hull_meV_per_atom": 264, "magnetic_order": "none"}, "notes_on_the_results": {"notes": ["Every transition is moved up by 0.91 eV, which makes the least direct gap 3.71 eV, as in HSE06. That is also its band gap.", "The transition across r²SCAN+rVV10's least direct gap, at the zone-boundary point k = (1, 0, 0), is weak: its Kane energy 2|p|²/m is 0.96 eV, as a mean over polarisations. Several states lie at each end, and the Kane energy is summed over those at one end. No transition at that point up to 3.0 eV higher has a mean Kane energy of 1 eV. But absorption is strong just above that gap, so the transition across the least direct gap doesn't describe the edge.", "Some polarisation reaches 1 per μm at 3.71 eV, but from 4.29 to 4.49 eV none does, and only at 4.78 eV do they all. The first polarisation lies along b and the last at 30° from c, 90° apart. In between, the strongest absorption falls back to 0.00 per μm, at 4.35 eV.", "Up to 11 eV, the mean ε₂, smoothed by 0.1 eV, has 7 peaks, of which the lowest in energy and the most prominent are 2.7 at 3.8 eV, 2.6 at 7.7 eV, 2.1 at 8.9 eV and 2.6 at 9.9 eV.", "A weaker band lies below the main absorption, and the onset at 1 per μm may be either's.", "The remaining notes are on the crystal's structure and ground state.", "Its volume ends 6% smaller than in the measured structure from which it began. The calculation leaves out thermal and zero-point expansion."]}, "run_times": {"this_property": ["HSE06 single point with band energies (56 atoms, 24 k-points, bands at 4 k-points): 74 s on 32 vCPUs (Intel Xeon).", "r²SCAN+rVV10 single point with independent-particle optics (56 atoms, 30 k-points, 242 bands, k·p interpolation between the k-points): 1.8 min on 16 vCPUs (Intel Xeon).", "r²SCAN+rVV10 single point with independent-particle optics (56 atoms, 30 k-points, 1 k-point for the optics, 81 empty bands): 83 s on 16 vCPUs (Intel Xeon).", "Together these used 90 vCPU-minutes."]}}